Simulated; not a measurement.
{"formula": "Ba4La2RuSbO12", "space_group": "C2/m", "property": "electronic permittivity and Born charges", "method": {"name": "HSE06 perturbation theory, with the ions held, on the structure from r²SCAN, in its magnetic order and averaged over that order's domains", "program": "dft", "known_error": "In our tests of HSE06 on 15 magnetic insulators, beside four in which it gave no value or didn't finish, the electronic permittivity was typically 6% from the measured one, and no crystal's mean error was much over 10%, except in two compounds of Eu, whose values were 20 and 51% too high, but no tested crystal had a moment on a 4d or 5d metal."}, "notes": ["The indices and the reflectance, at normal incidence, hold well below the gap and above the vibrations, and the polarisability is by Clausius and Mossotti's relation. A single permittivity is a mean over directions, and the single index and the reflectance follow from the mean electronic permittivity. The principal indices are listed lowest first, and the birefringence is their spread.", "Tensors have x along a and y in the plane of a and b, and a Born tensor is that of the atom at its site's listed position, with a row for each direction of the field. An element's sites are numbered in the structure's order.", "The structure's stability wasn't tested in HSE06.", "The values leave out spin–orbit coupling.", "The remaining notes are on the crystal's structure and ground state.", "The magnetic orders were compared without spin–orbit coupling, which is strong on Ru, and can change which is lowest.", "r²SCAN can choose the wrong magnetic order, or give one to a crystal that really has none."], "caution": "The crystal's structure or ground state is in some doubt; see the notes after the results.", "values": {"electronic_permittivity": 4.37, "refractive_index": 2.09, "principal_refractive_indices": [2.079, 2.092, 2.1], "birefringence": 0.021, "reflectance_below_the_gap": 0.124, "electronic_polarisability_Å3_per_formula_unit": 40.2, "electronic_permittivity_tensor": [[4.4, 0, 0.03], [0, 4.38, 0], [0.03, 0, 4.33]], "born_charges_e": [{"site": "Ba1", "mean": 2.74, "tensor": [[2.52, 0, 0.03], [0, 2.61, 0], [0.06, 0, 3.08]]}, {"site": "Ba2", "mean": 2.66, "tensor": [[2.82, 0, 0.07], [0, 2.77, 0], [0.11, 0, 2.37]]}, {"site": "La", "mean": 4.87, "tensor": [[4.83, 0, 0.31], [0, 4.8, 0], [-0.23, 0, 4.96]]}, {"site": "Ru", "mean": 6.06, "tensor": [[6.35, 0, 0], [0, 6.33, 0], [0.03, 0, 5.5]]}, {"site": "Sb", "mean": 5.25, "tensor": [[5.09, 0, -0.19], [0, 5.05, 0], [0.2, 0, 5.6]]}, {"site": "O1", "mean": -2.73, "tensor": [[-3.73, 0, 1.54], [0, -1.65, 0], [1.36, 0, -2.81]]}, {"site": "O2", "mean": -2.56, "tensor": [[-2.91, 0, 0.65], [0, -1.95, 0], [0.87, 0, -2.82]]}, {"site": "O3", "mean": -2.73, "tensor": [[-2.36, -1.05, -0.83], [-1.06, -3.39, -1.28], [-0.67, -1.08, -2.43]]}, {"site": "O4", "mean": -2.58, "tensor": [[-2.27, 0.48, -0.42], [0.43, -2.75, 0.64], [-0.47, 0.68, -2.73]]}]}, "structure": {"cell": {"a": 10.494, "b": 6.062, "c": 10.58, "beta": 108.97}, "sites": [["Ba", "4i", 0.1222, 0, 0.371], ["Ba", "4i", 0.3707, 0, 0.1155], ["La", "4i", 0.2511, 0, 0.7482], ["Ru", "2a", 0, 0, 0], ["Sb", "2d", 0, 0.5, 0.5], ["O", "4i", 0.0932, 0, 0.8659], ["O", "4i", 0.4212, 0, 0.6479], ["O", "8j", 0.1245, 0.2279, 0.1009], ["O", "8j", 0.131, 0.2678, 0.5952]], "relaxed_in": "r²SCAN", "starting_structure": "a calculated one from the Materials Project"}, "ground_state": {"method": "r²SCAN", "program": "dft", "energy_above_hull_meV_per_atom": 0, "magnetic_order": "antiferromagnetic"}, "notes_on_the_results": {"notes": ["The remaining notes are on the crystal's structure and ground state.", "The crystal's relaxation began in space group P-1 with 20 atoms in the primitive cell, and ended within 0.03 Å of the higher symmetry of space group C2/m.", "A non-collinear magnetic order, of which none was calculated, is likely to be lower.", "Without a U, the gap in r²SCAN of a compound with moments on an open d shell can be several times too narrow."]}, "run_times": {"this_property": ["HSE06 single point (40 atoms, 12 k-points, spin-polarised): 51 s on 16 vCPUs (AMD EPYC).", "HSE06 DFPT permittivity and Born charges with their ground state (40 atoms, 12 k-points, further k-points of its own for the field's response, spin-polarised): 22 min on 32 vCPUs (Intel Xeon).", "Together these used 12 vCPU-hours."]}}